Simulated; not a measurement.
{"formula": "TaAu3Zn2", "space_group": "P4/mmm", "property": "relaxed structure and formation energy", "method": {"name": "r²SCAN", "program": "our DFT code", "known_error": "On alloys and other crystals with few anions or none in our tests, it missed measured formation enthalpies by 0.05 eV per atom and volumes by 1.5% on average. Its competing phases and elements may have used any of our builds. Put on one zero, their energies agreed within 0.13 meV per atom in nine of ten, but about one magnetic run in fifty ended in another state."}, "notes": ["A learned potential took the relaxation's first steps, and DFT finished it. No distortion of lower symmetry was looked for, except any that an order of spins or orbitals brings, so the crystal may be unstable against one.", "The values with spin–orbit coupling rest on a further run, with no atom moved. All the others leave it out. In our tests on six compounds, our DFT code and VASP differed by 0.01 eV per atom on average in the coupling's effect on the formation energy.", "The hull is built from a list of measured and predicted phases of these elements, in the same method. Most of those were relaxed by a learned potential and then loosely by DFT, which in a few left the potential's cell as it was.", "In our tests the cohesive energies of 22 transition metals missed by 0.4 eV per atom on average, and a compound carries its elements' errors in proportion.", "The states at the Fermi level are averaged over about 0.1 eV.", "A label such as Au1 counts that element's sites, in the structure's order.", "The formation energy is relative to bcc Ta, fcc Au and hcp Zn.", "Our list of phases has no other structure of this formula, so none was compared."], "structure": {"cell": {"a": 2.976, "c": 10.98}, "sites": [["Ta", "1a", 0, 0, 0], ["Au", "1d", 0.5, 0.5, 0.5], ["Au", "2h", 0.5, 0.5, 0.1779], ["Zn", "2g", 0, 0, 0.3393]], "relaxed_in": "r²SCAN", "before_relaxation": {"source": "a calculated one from the Alexandria database", "space_group": "P4/mmm", "cell": {"a": 2.975, "c": 11.352}, "sites": [["Ta", "1a", 0, 0, 0], ["Au", "1d", 0.5, 0.5, 0.5], ["Au", "2h", 0.5, 0.5, 0.1751], ["Zn", "2g", 0, 0, 0.3379]]}}, "values": {"formation_energy_eV_per_atom": -0.17, "energy_above_hull_meV_per_atom": 36, "cohesive_energy_eV_per_atom": 3.7, "band_gap_eV": 0.0, "states_at_fermi_level_per_eV_per_atom": 0.34, "unenhanced_sommerfeld_coefficient_mJ_per_K2_per_mol_of_atoms": 0.8, "density_g_per_cm3": 15.42, "volume_Å3_per_atom": 16.2, "magnetic_order": "none", "formation_energy_with_spin_orbit_eV_per_atom": -0.186, "band_gap_with_spin_orbit_eV": 0.0, "states_at_fermi_level_with_spin_orbit_per_eV_per_atom": 0.34, "dimensions_of_bonding": 3, "is_polar": false, "nearest_neighbours_Å": {"Au–Zn": 2.75, "Ta–Au": 2.87}, "neighbours": {"Ta": "8 Au at 2.87 Å and 4 Ta at 2.98 Å [cuboctahedron]", "Au1": "8 Zn at 2.75 Å and 4 Au at 2.98 Å [cuboctahedron]", "Au2": "4 Zn at 2.75 Å, 4 Ta at 2.87 Å and 4 Au at 2.98 Å [cuboctahedron]", "Zn": "8 Au at 2.75 Å and 4 Zn at 2.98 Å [cuboctahedron]"}, "shortest_distances_of_other_pairs_Å": {"Ta–Zn": 3.73}, "lowest_mixture_of_other_formulas": [{"formula": "AuZn", "space_group": "P2_13", "share_of_atoms": 0.5, "formation_energy_eV_per_atom": -0.232, "structure_is_by_analogy": true}, {"formula": "Ta3Au2", "space_group": "I4/mmm", "share_of_atoms": 0.278, "formation_energy_eV_per_atom": -0.172, "structure_is_by_analogy": true}, {"formula": "Au5Zn3", "space_group": "Ibam", "share_of_atoms": 0.222, "formation_energy_eV_per_atom": -0.192, "structure_is_from": "the Materials Project"}], "energy_above_that_mixture_meV_per_atom": 36}, "notes_on_the_results": {"notes": ["The AuZn in the mixture lies 10 meV per atom below a measured form, which is in space group Pm-3m (COD 1510322).", "No lower state came from starting with parallel or opposed spins."]}, "run_times": {"relaxation_and_ground_state": ["The learned potential PET-MAD, first guess at the structure, which DFT may not use (6 atoms): 23 s on 4 vCPUs (Intel Xeon).", "Our DFT code, r²SCAN single point, 12 runs: from 7 s (6 atoms, 128 k-points, spin-polarised) to 32 s (12 atoms, 200 k-points, spin-polarised, light settings) on 4 vCPUs, summing to 2.9 min.", "Our DFT code, r²SCAN relaxation (6 atoms, 392 k-points, 6 steps): 18 s on 4 vCPUs (AMD EPYC).", "Our DFT code, r²SCAN relaxation (6 atoms, 864 k-points, 6 steps): 8 s on 16 vCPUs (AMD EPYC).", "Our DFT code, r²SCAN single point with band energies (6 atoms, 484 k-points, bands at 207 k-points): 21 s on 4 vCPUs (AMD EPYC).", "Our DFT code, r²SCAN single point with density of states (6 atoms, 200 k-points, 1,600-point k-mesh for the density of states): 14 s on 4 vCPUs (AMD EPYC).", "Our DFT code, r²SCAN+SOC single point with density of states (6 atoms, 200 k-points, 1,600-point k-mesh for the density of states): 16 s on 16 vCPUs (AMD EPYC).", "Together these used 23 vCPU-minutes."]}}